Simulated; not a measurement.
{"formula": "Sc4Pt2Ga", "space_group": "R-3m", "property": "Bader charges", "method": {"name": "r²SCAN, with Bader's analysis of the density", "program": "our DFT code", "known_error": "In our tests on over 100 crystals, our DFT code's and VASP's mean charges of an element differed by 0.01 e in the median, and by about 0.3 e at most, in perchlorates, where our DFT code's match a calculation with all the electrons."}, "notes": ["A Bader charge is not an oxidation state: in a salt it's usually smaller, and in an alloy it also counts how the atoms share the space.", "Our own script averages the atoms' charges, and gives any maximum of the density on a bond between two like atoms of a non-metal or metalloid to those atoms.", "Electrons between the atoms, as in an electride, count as an atom's unless the density has a maximum there.", "The values leave out spin–orbit coupling."], "structure": {"cell": {"a": 4.612, "c": 22.551}, "sites": [["Sc", "6c", 0, 0, 0.1284], ["Sc", "6c", 0, 0, 0.3808], ["Pt", "6c", 0, 0, 0.2509], ["Ga", "3a", 0, 0, 0]], "relaxed_in": "r²SCAN", "starting_structure": "a calculated one from the Alexandria database"}, "values": {"mean_charges_e": {"Sc": 1.56, "Pt": -2.66, "Ga": -0.9}, "mean_basin_volumes_Å3": {"Sc": 11.8, "Pt": 35.1, "Ga": 21.1}}, "ground_state": {"method": "r²SCAN", "program": "our DFT code", "energy_above_hull_meV_per_atom": 53, "magnetic_order": "none"}, "run_times": {"this_property": ["Our DFT code, r²SCAN single point with Bader charges (7 atoms, 864 k-points): 17 s on 4 vCPUs (AMD EPYC)."]}}